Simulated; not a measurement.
{"series": "Ions by the loss of L from MoO2Cl2L (L neutral), in the gas", "what_changes": "the ligand L", "about": "These values are gathered from the members' own records, and the series may have further members that aren't given here. A pair of members is compared in the methods that have both. The methods disagree on it if two put it in opposite orders, each by more than any stated margin, and it's otherwise too close to tell if one is within that margin. Signs are counted likewise. A percentage is null where the mean size is within the margin. Agreement between methods doesn't show that they're right.", "quantities": [{"quantity": "the threshold at 0 K of dissociative ionisation, in eV", "methods_and_checks": ["A threshold is the least energy that an electron has to bring for the parts at rest, with no barrier or resonance calculated, and a negative one means that the step gives out energy. Single points in PySCF, in a triple-zeta basis with diffuse functions (quadruple zeta for CCSD(T)), on ωB97X-D3(BJ) structures, with a shared spin–orbit shift and, unless the value is vertical, zero-point energy. A member may never have been made. Each ion has the lowest form that any start reached. Other isomers weren't searched for, and may lie lower. The check that follows covers only the members that are marked as within it. On 16 measured thresholds of dissociative ionisation (of halomethanes, three hydrides and three carbonyls), ωB97M-V is off by a mean of 0.25 eV (2.1%), which passes the limit of 3% that was set beforehand, as do its trends."], "members": [{"member": "e⁻ + MoO2Cl2(AsH3) → MoO2Cl2⁺ + AsH3 + 2 e⁻ (L = AsH3, arsine)", "ωB97M-V": 11.7, "PBE0-D3(BJ)": 11.57, "r²SCAN-D4": 11.39, "B2GP-PLYP-D3(BJ)": 12.18, "CCSD(T)": 11.88}, {"member": "e⁻ + MoO2Cl2(NHMe2) → MoO2Cl2⁺ + HNMe2 + 2 e⁻ (L = NHMe2, dimethylamine)", "ωB97M-V": 12.6, "PBE0-D3(BJ)": 12.39, "r²SCAN-D4": 12.29, "B2GP-PLYP-D3(BJ)": 12.97}, {"member": "e⁻ + MoO2Cl2(NMe3) → MoO2Cl2⁺ + NMe3 + 2 e⁻ (L = NMe3, trimethylamine)", "ωB97M-V": 12.56, "PBE0-D3(BJ)": 12.33, "r²SCAN-D4": 12.23, "B2GP-PLYP-D3(BJ)": 12.96}, {"member": "e⁻ + MoO2Cl2(py) → MoO2Cl2⁺ + pyridine + 2 e⁻ (L = py, pyridine)", "ωB97M-V": 12.44, "PBE0-D3(BJ)": 12.26, "r²SCAN-D4": 12.16, "B2GP-PLYP-D3(BJ)": 12.84}, {"member": "e⁻ + MoO2Cl2(OH2) → MoO2Cl2⁺ + H2O + 2 e⁻ (L = OH2, aqua)", "ωB97M-V": 12.02, "PBE0-D3(BJ)": 11.77, "r²SCAN-D4": 11.7, "B2GP-PLYP-D3(BJ)": 12.32, "CCSD(T)": 12.17}, {"member": "e⁻ + MoO2Cl2(OMe2) → MoO2Cl2⁺ + Me2O + 2 e⁻ (L = OMe2, dimethyl ether)", "ωB97M-V": 12.15, "PBE0-D3(BJ)": 11.89, "r²SCAN-D4": 11.81, "B2GP-PLYP-D3(BJ)": 12.5}, {"member": "e⁻ + MoO2Cl2(thf) → MoO2Cl2⁺ + THF + 2 e⁻ (L = thf, tetrahydrofuran)", "ωB97M-V": 12.25, "PBE0-D3(BJ)": 11.99, "r²SCAN-D4": 11.9, "B2GP-PLYP-D3(BJ)": 12.61}, {"member": "e⁻ + MoO2Cl2(SMe2) → MoO2Cl2⁺ + Me2S + 2 e⁻ (L = SMe2, dimethyl sulfide)", "ωB97M-V": 12.22, "PBE0-D3(BJ)": 12.1, "r²SCAN-D4": 11.96, "B2GP-PLYP-D3(BJ)": 12.65}], "agreement": {"margin": 0.05, "all methods": {"on_each_member's_sign": {"agree": 8, "disagree": 0}, "on_each_pair's_order": {"agree": 26, "disagree": 0, "too_close_to_tell": 2}}, "PBE0-D3(BJ) against ωB97M-V": {"on_each_member's_sign": {"agree": 8, "disagree": 0}, "on_each_pair's_order": {"agree": 26, "disagree": 0, "too_close_to_tell": 2}, "mean_difference": -0.205, "mean_absolute_difference_as_percent_of_the_mean_size": 1.7, "mean_absolute_difference_in_changes_between_members_as_percent_of_their_mean_size": 18.8}, "r²SCAN-D4 against ωB97M-V": {"on_each_member's_sign": {"agree": 8, "disagree": 0}, "on_each_pair's_order": {"agree": 26, "disagree": 0, "too_close_to_tell": 2}, "mean_difference": -0.312, "mean_absolute_difference_as_percent_of_the_mean_size": 2.6, "mean_absolute_difference_in_changes_between_members_as_percent_of_their_mean_size": 10.1}, "B2GP-PLYP-D3(BJ) against ωB97M-V": {"on_each_member's_sign": {"agree": 8, "disagree": 0}, "on_each_pair's_order": {"agree": 26, "disagree": 0, "too_close_to_tell": 2}, "mean_difference": 0.386, "mean_absolute_difference_as_percent_of_the_mean_size": 3.2, "mean_absolute_difference_in_changes_between_members_as_percent_of_their_mean_size": 18.3}, "CCSD(T) against ωB97M-V": {"on_each_member's_sign": {"agree": 2, "disagree": 0}, "on_each_pair's_order": {"agree": 1, "disagree": 0}, "mean_difference": 0.165, "mean_absolute_difference_as_percent_of_the_mean_size": 1.4, "mean_absolute_difference_in_changes_between_members_as_percent_of_their_mean_size": 9.4}}}, {"quantity": "the threshold at 0 K of dissociative attachment, with the electron on what remains, in eV", "methods_and_checks": ["A threshold is the least energy that an electron has to bring for the parts at rest, with no barrier or resonance calculated, and a negative one means that the step gives out energy. Single points in PySCF, in a triple-zeta basis with diffuse functions (quadruple zeta for CCSD(T)), on ωB97X-D3(BJ) structures, with a shared spin–orbit shift and, unless the value is vertical, zero-point energy. A member may never have been made. Each ion has the lowest form that any start reached. Other isomers weren't searched for, and may lie lower. Thresholds of attachment aren't checked against measurements."], "members": [{"member": "e⁻ + MoO2Cl2(AsH3) → MoO2Cl2⁻ + AsH3 (L = AsH3, arsine)", "ωB97M-V": -2.75, "PBE0-D3(BJ)": -2.5, "r²SCAN-D4": -2.38, "B2GP-PLYP-D3(BJ)": -2.15, "CCSD(T)": -2.49}, {"member": "e⁻ + MoO2Cl2(NHMe2) → MoO2Cl2⁻ + HNMe2 (L = NHMe2, dimethylamine)", "ωB97M-V": -1.85, "PBE0-D3(BJ)": -1.68, "r²SCAN-D4": -1.49, "B2GP-PLYP-D3(BJ)": -1.36}, {"member": "e⁻ + MoO2Cl2(NMe3) → MoO2Cl2⁻ + NMe3 (L = NMe3, trimethylamine)", "ωB97M-V": -1.89, "PBE0-D3(BJ)": -1.74, "r²SCAN-D4": -1.55, "B2GP-PLYP-D3(BJ)": -1.37}, {"member": "e⁻ + MoO2Cl2(py) → MoO2Cl2⁻ + pyridine (L = py, pyridine)", "ωB97M-V": -2.01, "PBE0-D3(BJ)": -1.81, "r²SCAN-D4": -1.62, "B2GP-PLYP-D3(BJ)": -1.49}, {"member": "e⁻ + MoO2Cl2(OH2) → MoO2Cl2⁻ + H2O (L = OH2, aqua)", "ωB97M-V": -2.43, "PBE0-D3(BJ)": -2.3, "r²SCAN-D4": -2.08, "B2GP-PLYP-D3(BJ)": -2.02, "CCSD(T)": -2.2}, {"member": "e⁻ + MoO2Cl2(OMe2) → MoO2Cl2⁻ + Me2O (L = OMe2, dimethyl ether)", "ωB97M-V": -2.3, "PBE0-D3(BJ)": -2.18, "r²SCAN-D4": -1.97, "B2GP-PLYP-D3(BJ)": -1.84}, {"member": "e⁻ + MoO2Cl2(thf) → MoO2Cl2⁻ + THF (L = thf, tetrahydrofuran)", "ωB97M-V": -2.2, "PBE0-D3(BJ)": -2.08, "r²SCAN-D4": -1.88, "B2GP-PLYP-D3(BJ)": -1.72}, {"member": "e⁻ + MoO2Cl2(SMe2) → MoO2Cl2⁻ + Me2S (L = SMe2, dimethyl sulfide)", "ωB97M-V": -2.23, "PBE0-D3(BJ)": -1.98, "r²SCAN-D4": -1.82, "B2GP-PLYP-D3(BJ)": -1.69}], "agreement": {"margin": 0.05, "all methods": {"on_each_member's_sign": {"agree": 8, "disagree": 0}, "on_each_pair's_order": {"agree": 26, "disagree": 0, "too_close_to_tell": 2}}, "PBE0-D3(BJ) against ωB97M-V": {"on_each_member's_sign": {"agree": 8, "disagree": 0}, "on_each_pair's_order": {"agree": 26, "disagree": 0, "too_close_to_tell": 2}, "mean_difference": 0.174, "mean_absolute_difference_as_percent_of_the_mean_size": 7.9, "mean_absolute_difference_in_changes_between_members_as_percent_of_their_mean_size": 18.1}, "r²SCAN-D4 against ωB97M-V": {"on_each_member's_sign": {"agree": 8, "disagree": 0}, "on_each_pair's_order": {"agree": 26, "disagree": 0, "too_close_to_tell": 2}, "mean_difference": 0.359, "mean_absolute_difference_as_percent_of_the_mean_size": 16.3, "mean_absolute_difference_in_changes_between_members_as_percent_of_their_mean_size": 10.4}, "B2GP-PLYP-D3(BJ) against ωB97M-V": {"on_each_member's_sign": {"agree": 8, "disagree": 0}, "on_each_pair's_order": {"agree": 26, "disagree": 0, "too_close_to_tell": 2}, "mean_difference": 0.502, "mean_absolute_difference_as_percent_of_the_mean_size": 22.8, "mean_absolute_difference_in_changes_between_members_as_percent_of_their_mean_size": 19.0}, "CCSD(T) against ωB97M-V": {"on_each_member's_sign": {"agree": 2, "disagree": 0}, "on_each_pair's_order": {"agree": 1, "disagree": 0}, "mean_difference": 0.245, "mean_absolute_difference_as_percent_of_the_mean_size": 9.5, "mean_absolute_difference_in_changes_between_members_as_percent_of_their_mean_size": 9.4}}}]}